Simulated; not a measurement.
{"formula": "Au5Zn4", "space_group": "Immm", "property": "Mössbauer parameters", "of": {"nucleus": "197Au"}, "method": {"name": "r²SCAN", "program": "dft", "known_error": "Those of linear gold(I) were 11 to 38% too small, and those of square-planar gold(III) up to 1.9 mm/s off, most of all where the measured one is near zero."}, "notes": ["Spin–orbit coupling is left out, which can move the gradients at and beside Au. In our tests it moved some heavy elements' by next to nothing, and Bi's in Bi₂Se₃ by over half."], "caution": "Some of these results are doubtful; see the notes after them.", "values": {"sites": {"Au1": {"isomer_shift_mm_per_s": null, "quadrupole_splitting_mm_per_s": 1.62, "Vzz_1e21_V_per_m2": 15.2, "asymmetry": 0.15, "Vzz_axis": "along a"}, "Au2": {"isomer_shift_mm_per_s": null, "quadrupole_splitting_mm_per_s": -1.11, "Vzz_1e21_V_per_m2": -10.3, "asymmetry": 0.3, "Vzz_axis": "along b (towards a neighbouring Au)"}, "Au3": {"isomer_shift_mm_per_s": null, "quadrupole_splitting_mm_per_s": 0.68, "Vzz_1e21_V_per_m2": 6.43, "asymmetry": 0.04, "Vzz_axis": "along a"}}}, "structure": {"cell": {"a": 3.487, "b": 8.651, "c": 9.538}, "sites": [["Au", "2a", 0, 0, 0], ["Au", "4g", 0, 0.3337, 0], ["Au", "4i", 0, 0, 0.3035], ["Zn", "8l", 0, 0.3239, 0.3395]], "relaxed_in": "r²SCAN", "starting_structure": "a calculated one from the Alexandria database"}, "ground_state": {"method": "r²SCAN", "program": "dft", "energy_above_hull_meV_per_atom": 40, "magnetic_order": "none"}, "notes_on_the_results": {"notes": ["The parameters are for atoms at rest. Velocities are for the γ ray of 77.3 keV. The splitting has the sign of eQVzz, for the ground level's tabulated quadrupole moment Q of +547 mb (Stone, IAEA, INDC(NDS)-0833, 2021). A site's number counts its element's sites in the structure's order.", "At Au1 the isomer shift comes out as +1.45 mm/s.", "At Au2 the isomer shift comes out as +0.95 mm/s.", "At Au2, a coarser mesh of k-points changes the quadrupole splitting by 0.08 mm/s.", "At Au3 the isomer shift comes out as +1.51 mm/s.", "At Au3, a coarser mesh of k-points changes the quadrupole splitting by 0.04 mm/s.", "By Löwdin's projections in the DFT code, Au1's d orbitals hold 9.78 electrons, and dxy + dx²−y² − (dxz + dyz)/2 − dz² is −0.02, with z along the axis of Vzz; Au2's d orbitals hold 9.78 electrons, and dxy + dx²−y² − (dxz + dyz)/2 − dz² is 0.00, with z along the axis of Vzz; Au3's d orbitals hold 9.78 electrons, and dxy + dx²−y² − (dxz + dyz)/2 − dz² is −0.01, with z along the axis of Vzz. These counts move charge from anions to cations, so they compare only between sites with like neighbours, and to about 0.03 electron. A positive imbalance makes Vzz more positive, but uneven p orbitals, which aren't counted, often outweigh it.", "The isomer shift is against a source in Pt, from the density at the nucleus by a straight line that is fitted to the measured shifts of 12 sites. It misses those by nearly a fifth of their range, so the shift isn't given as a value.", "The remaining notes are on the crystal's structure and ground state.", "Another structure of this formula, one from Alexandria in space group P6_3/mcm, lies 15 meV per atom below the crystal."]}, "run_times": {"this_property": ["r²SCAN single point with electric field gradients (9 atoms, 3,072 k-points): 3.2 min on 4 vCPUs (Intel Xeon).", "r²SCAN single point with electric field gradients on a coarser k-mesh as a check (9 atoms, 1,280 k-points): 38 s on 4 vCPUs (Intel Xeon).", "r²SCAN single point (9 atoms, 640 k-points): 79 s on 4 vCPUs (Intel Xeon).", "Together these used 21 vCPU-minutes."]}}